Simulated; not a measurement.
{"formula": "BeAlSiO4(OH)", "space_group": "P2_1/c", "property": "a calculation that gave no result", "of": "the bulk modulus, at the volume where the RPA's energy is least", "method": {"name": "the RPA on the bulk modulus, starting from the crystal as relaxed in r²SCAN", "program": "our DFT code", "in_general": "Exact exchange plus correlation in the random-phase approximation (RPA), on r²SCAN's orbitals, at five volumes, without vibrations. The ground state's own method gives the curve's shape. Against measurements listed by Goldzak et al. (2022) and Levämäki et al. (2014), it missed on average by 2% for seven simple insulators, 4% for ten nonmagnetic transition metals and 7% for five soft metals. r²SCAN missed by 3, 8 and 6%. VASP gives the exchange and correlation energies, or our DFT code for a soft metal, and in a check the other repeats them. Our own scripts choose the cells, combine and extrapolate the runs, and fit the curve."}, "notes": ["Its times may leave out other runs that it had begun."], "structure": {"cell": {"a": 4.632, "b": 14.327, "c": 4.778, "beta": 100.27}, "sites": [["Be", "4e", 0.043, 0.1989, 0.3263], ["Al", "4e", 0.4574, 0.555, 0.2486], ["H", "4e", 0.5119, 0.2046, 0.4776], ["Si", "4e", 0.0362, 0.6003, 0.6771], ["O", "4e", 0.0261, 0.7002, 0.8435], ["O", "4e", 0.1517, 0.6229, 0.3789], ["O", "4e", 0.2631, 0.5324, 0.8815], ["O", "4e", 0.2891, 0.0532, 0.8991], ["O", "4e", 0.3789, 0.1681, 0.3416]], "relaxed_in": "r²SCAN", "starting_structure": "a measured one from the Crystallography Open Database"}, "notes_on_the_results": {"notes": ["On the k-mesh that its cell needs, one of the RPA's runs could outlast the 20 hours on 32 vCPUs that a run is given here."]}, "run_times": {"this_calculation": ["Our DFT code, r²SCAN relaxation in a fixed cell, 6 runs (36 atoms, 120 k-points): from 48 s (2 steps) to 3.3 min (8 steps) on 16 vCPUs, summing to 11 min.", "Choice of k-meshes: 3 s on 4 vCPUs (Intel Xeon).", "Together these used 2.8 vCPU-hours."]}}